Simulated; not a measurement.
{"formula": "CdZn2S3", "space_group": "Cc", "property": "point defect", "of": {"defect": "N on S's site", "site": ["S", "4a", 0.1053, 0.4185, 0.3696]}, "method": {"name": "r²SCAN supercell at one k-point, searched from several starting structures in PBEsol, corrected for its size, and set against HSE06's band edges", "program": "VASP 6.6.1, with our DFT code for the band edges and the permittivity, and pydefect 0.10.1 for the correction", "known_error": "Twenty-four acceptors' levels were 0.26 eV from measured ones on average, and mostly too deep, and localised holes were up to 0.8 eV too deep; formation energies were 0.5 eV off for Schottky and Frenkel pairs, nearly all in halides, and a like calculation of neutral oxygen vacancies was 0.8 eV off."}, "notes": ["N₂ is taken as no richer than at 1000 K and 1 bar, and all else is at 0 K.", "The remaining notes are on the crystal's structure and ground state.", "The gap in r²SCAN is typically 20 to 30% too narrow, by our tests."], "caution": "Some of these results are doubtful; see the notes after them.", "structure": {"cell": {"a": 6.787, "b": 11.804, "c": 6.76, "beta": 109.08}, "sites": [["Cd", "4a", 0, 0.0869, 0], ["Zn", "4a", 0.0004, 0.417, 0.0028], ["Zn", "4a", 0.0017, 0.2547, 0.5038], ["S", "4a", 0.1053, 0.4185, 0.3696], ["S", "4a", 0.1357, 0.2625, 0.8717], ["S", "4a", 0.1386, 0.0947, 0.3946]], "relaxed_in": "r²SCAN", "starting_structure": "a calculated one from the Alexandria database"}, "values": {"host_band_gap_eV": 2.82, "stable_charges": [2, 0, -1], "further_charges_may_be_stable": true, "transition_levels": [{"charges": "+2/0", "above_valence_band_eV": null, "below_conduction_band_eV": null}, {"charges": "0/-1", "above_valence_band_eV": 0.56, "below_conduction_band_eV": 2.26}], "formation_energy_with_fermi_level_at_valence_band_top_eV": {"+2": 2.99, "+1": 3.13, "0": 3.17, "-1": 3.73}, "formation_energy_with_fermi_level_in_mid_gap_eV": 2.32, "growth_for_these_energies": {"favours_the_defect": "most", "chemical_potentials_from_elements_at_0_K_eV": {"N": -1.03, "S": -1.62}, "in_equilibrium_with": ["the phases into which the crystal would decompose, in its place", "elemental Cd", "N₂ gas at 1000 K and 1 bar", "solid CdS from the Materials Project"]}, "unpaired_electrons": {"+2": 1, "0": 1, "-1": 0}}, "ground_state": {"method": "r²SCAN", "program": "our DFT code", "energy_above_hull_meV_per_atom": 10, "magnetic_order": "none"}, "notes_on_the_results": {"notes": ["Charges from +3 to −1 were calculated, in a supercell of 48 atoms whose images lie 10.3 Å apart. There, at one mean-value k-point, away from Γ, VASP relaxed 17 defect structures with PBEsol, and then, with r²SCAN, the best at each charge that the defect held. A relaxation stops, often at its first step in the second functional, once it is predicted to gain under 4 meV more in the first or 8 meV in the second, and that gain is counted. One that runs out of steps may have up to 50 meV left. The size correction (after Kumagai and Oba) uses a static permittivity of 8.8 to 8.9 by axis. Of three sites it is on the one that is lowest at a charge of −1, by 0.01 and 0.02 eV in PBEsol. Its other charges were started only there, and on another site its levels may differ.", "Aligned by the mean electrostatic potential, HSE06's valence-band top lies 0.44 eV below r²SCAN's, and its conduction-band bottom 0.19 eV above r²SCAN's, whose gap is 2.19 eV with the supercell's settings. Unless it is said below, a deep level stays put while those edges move, so its depth changes by that edge's shift.", "The level (+2/0) isn't settled, since if the localised hole comes out too deep, it comes out too near the valence band. The crossing (+2/−1) doesn't depend on that, and lies 0.25 eV above the valence-band top. At the level (0/−1) the hole is localised on a single N (one with 1 Cd and 3 Zn neighbours), though it is at the point of spreading. Its energy is taken from the orbital that it empties, in the distorted cell with that orbital filled, since r²SCAN would spread it out, and moves with the valence-band top from r²SCAN to HSE06. In our tests holes that spread this far over their neighbours came out 0.2 to 0.3 eV too deep in a cell of the usual size.", "At a charge of −1, it has 3 Zn at 1.96 Å and 1 Cd at 2.20 Å, where S had 3 Zn at 2.34 Å and 1 Cd at 2.53 Å. At a charge of +2, with one unpaired electron and 77% of the atoms' spin on one N and one S, it has 1 S at 1.69 Å and 3 Zn at 2.10 to 2.20 Å, where S had 3 Zn at 2.34 Å and 1 Cd at 2.53 Å (of which 1 Cd is now 4.14 Å away), and lies 1.1 Å off the site, and one S atom has moved 1.2 Å towards the defect's site. At a charge of 0 the defect has the localised hole. 37% of its orbital is on one N, with 7% on one Cd and 6% on one S nearby. The N's 3 bonds to Zn, of 1.96 Å, lengthen by 0.03 Å, and its bond to Cd, of 2.20 Å, lengthens by 0.24 Å.", "These energies put the crystal 10 meV per atom above its competing phases of other formulas, which is within the functional's error, so it is taken as level with them, which narrows the chemical potentials' range or fixes them.", "The following capture's numbers are only for information, and aren't settled, since the carrier is loosely trapped, and in GaN such a one's emission came out 0.8 eV too low. At a charge of 0 the defect can capture an electron from the conduction-band bottom, which frees 2.26 eV. The atoms then move, by 2.3 amu^½ Å in mass-weighted distance, and give 0.41 eV to phonons, so the emission peaks at 1.84 eV. Of that relaxation, 0.13 eV is the correction for the cell's size, mostly for the ions' polarisation beyond it. The motion and its forces are only those within the cell. By the forces that set off that motion, the phonons' mean energy is 32 meV, and so the Huang–Rhys factor is 13. That makes the band 0.27 eV wide at half its height in the cold, and 0.37 eV at 300 K. The two states' parabolas cross 2.0 eV up, which is the classical barrier to capture without light. Any error in HSE06's gap passes into these energies.", "These numbers aren't settled, and are only for information. Counted from the valence-band top, the runs put the level (+2/0) at 0.09 eV.", "Only the nearest neighbours are listed, so longer bonds may be left out. HSE06 often makes so wide a gap too narrow, by a few tenths of an eV or, in the widest, by over 2 eV, so levels may lie further from one edge or both than is given, and one just inside the true gap may be missed. The edges' error also passes into the formation energies of charged states, and of those with a shallow or localised carrier."]}, "run_times": {"this_property": ["Our DFT code, r²SCAN single point (12 atoms, 36 k-points): 7 s on 4 vCPUs (AMD EPYC 9R45).", "Our DFT code, HSE06 single point (12 atoms, 36 k-points): 59 s on 16 vCPUs (AMD EPYC).", "Our DFT code, r²SCAN single point with band energies (12 atoms, 80 k-points, bands at 4 k-points): 21 s on 4 vCPUs (AMD EPYC).", "Our DFT code, r²SCAN DFPT Γ-point phonons, permittivity and Born charges with their ground state (12 atoms, 4×4×4 k-mesh, further k-points of its own for the field's response): 87 s on 16 vCPUs (AMD EPYC).", "pydefect, finite-size charge corrections, 21 runs: 2 to 4 s each on 4 vCPUs, summing to 49 s.", "Its runs, timed or not, include those on the perfect crystal, and any on an element, but not those behind its hull of competing phases."]}}